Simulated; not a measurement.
{"formula": "Na4LiBr5", "space_group": "C2/m", "property": "band gap", "method": {"name": "HSE06, without phonons or spin–orbit coupling, but for the values that name the coupling", "program": "dft"}, "notes": ["The change that spin–orbit coupling makes to the gap is from HSE06 made self-consistent with it."], "values": {"band_gap_eV": 5.58, "gap_type": "direct", "valence_top_at": "Γ", "conduction_bottom_at": "Γ", "least_direct_gap_eV": 5.58, "band_gap_with_spin_orbit_eV": 5.4, "least_direct_gap_with_spin_orbit_eV": 5.4}, "structure": {"cell": {"a": 13.646, "b": 4.102, "c": 10.085, "beta": 119.55}, "sites": [["Na", "4i", 0.1977, 0, 0.8042], ["Na", "4i", 0.3973, 0, 0.5992], ["Li", "2a", 0, 0, 0], ["Br", "2c", 0, 0, 0.5], ["Br", "4i", 0.1962, 0, 0.2904], ["Br", "4i", 0.4068, 0, 0.0941]], "relaxed_in": "r²SCAN+rVV10", "starting_structure": "a calculated one from the Alexandria database"}, "ground_state": {"method": "r²SCAN+rVV10", "program": "dft", "energy_above_hull_meV_per_atom": 8, "band_gap_eV": 5.09, "magnetic_order": "none"}, "notes_on_the_results": {"on_the_method": {"known_error": "In our tests on ten ionic halides to which it gave 4 to 6 eV, HSE06 was 1.1 to 2.6 eV narrower than the measured band gap."}}, "run_times": {"this_property": ["HSE06 single point (10 atoms, 24 k-points): 12 s on 16 vCPUs (Intel Xeon).", "r²SCAN+SOC single point with band energies (10 atoms, 30 k-points, with a search for the band edges over many further k-points): 11 s on 16 vCPUs (Intel Xeon).", "HSE06+SOC single point (10 atoms, 24 k-points): 47 s on 16 vCPUs (Intel Xeon).", "r²SCAN single point, 2 runs (10 atoms): 7 s (48 k-points) and 11 s (144 k-points) on 4 vCPUs (Intel Xeon).", "r²SCAN single point with band energies (10 atoms, 48 k-points, bands at 83 k-points): 12 s on 16 vCPUs (Intel Xeon).", "r²SCAN single point with band energies (10 atoms, 48 k-points, bands at 5 k-points): 6 s on 4 vCPUs (Intel Xeon).", "Together these used 23 vCPU-minutes."]}}